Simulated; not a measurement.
{"formula": "LaAcIn2Se4", "space_group": "P2/m", "property": "Bader charges", "method": {"name": "r²SCAN+rVV10, with Bader's analysis of the density", "program": "our DFT code", "known_error": "In our tests on over 100 crystals, our DFT code's and VASP's mean charges of an element differed by 0.01 e in the median, and by about 0.3 e at most, in perchlorates, where our DFT code's match a calculation with all the electrons."}, "notes": ["A Bader charge is not an oxidation state: in a salt it's usually smaller, and in an alloy it also counts how the atoms share the space.", "Our own script averages the atoms' charges, and gives any maximum of the density on a bond between two like atoms of a non-metal or metalloid to those atoms.", "The values leave out spin–orbit coupling.", "The remaining notes are on the crystal's structure and ground state.", "The gap in r²SCAN+rVV10 is typically 20 to 30% too narrow, by our tests."], "structure": {"cell": {"a": 7.69, "b": 4.439, "c": 8.01, "beta": 108.66}, "sites": [["La", "1a", 0, 0, 0], ["In", "1f", 0, 0.5, 0.5], ["In", "1g", 0.5, 0, 0.5], ["Ac", "1e", 0.5, 0.5, 0], ["Se", "2m", 0.2514, 0, 0.7771], ["Se", "2n", 0.2325, 0.5, 0.2194]], "relaxed_in": "r²SCAN+rVV10", "starting_structure": "a calculated one from the Alexandria database"}, "values": {"mean_charges_e": {"La": 1.83, "In": 0.61, "Ac": 1.97, "Se": -1.25}, "mean_basin_volumes_Å3": {"La": 22.6, "In": 31.1, "Ac": 25.8, "Se": 37.1}}, "ground_state": {"method": "r²SCAN+rVV10", "program": "our DFT code", "energy_above_hull_meV_per_atom": 129, "magnetic_order": "none"}, "run_times": {"this_property": ["Our DFT code, r²SCAN+rVV10 single point with Bader charges (8 atoms, 144 k-points): 60 s on 4 vCPUs (Intel Xeon)."]}}